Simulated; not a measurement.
{"formula": "Cs2TlAlF6", "space_group": "Fm-3m", "property": "band gap", "method": {"name": "HSE06, without phonons or spin–orbit coupling, but for the values that name the coupling", "program": "dft", "known_error": "In our tests on ten halides of Tl or Pb, HSE06 without spin–orbit coupling missed the measured gap by 0.3 eV on average, either way."}, "notes": ["HSE06's band edges were sought on its k-mesh, at points where the ground state's bands lie at or near their edges, and where its own levels pointed to a narrower gap. So a place that symmetry doesn't fix is usually taken from those bands, and is only rough.", "The change that spin–orbit coupling makes to the gap is from HSE06 made self-consistent with it.", "In our tests on five halides of Tl or Pb, HSE06's gap with the coupling was 0.4 to 1.0 eV narrower than the measured one.", "Coordinates of k are in the reciprocal axes of the conventional cell."], "values": {"band_gap_eV": 6.78, "gap_type": "indirect", "valence_top_at": "X", "conduction_bottom_at": "near k = (0.43, 0, 0)", "least_direct_gap_eV": 7.02, "least_direct_gap_at": "near k = (0.76, 0, 0)", "band_gap_with_spin_orbit_eV": 6.11, "least_direct_gap_with_spin_orbit_eV": 6.53}, "structure": {"cell": {"a": 9.043}, "sites": [["Cs", "8c", 0.25, 0.25, 0.25], ["Tl", "4a", 0, 0, 0], ["Al", "4b", 0.5, 0.5, 0.5], ["F", "24e", 0.2985, 0, 0]], "relaxed_in": "r²SCAN", "starting_structure": "a calculated one from the Materials Project"}, "ground_state": {"method": "r²SCAN", "program": "dft", "energy_above_hull_meV_per_atom": 0, "band_gap_eV": 6.08, "band_gap_with_spin_orbit_eV": 5.36, "magnetic_order": "none"}, "run_times": {"this_property": ["HSE06 single point with band energies, 3 runs (10 atoms, 3×3×3 k-mesh): from 7 s (bands at 6 k-points) to 10 s (bands at 1 k-point) on 16 vCPUs (AMD EPYC), summing to 24 s.", "HSE06+SOC single point with band energies (10 atoms, 3×3×3 k-mesh, bands at 3 k-points): 24 s on 16 vCPUs (AMD EPYC).", "Together these used 13 vCPU-minutes."]}}